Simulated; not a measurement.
{"formula": "Sr2PtAu2", "space_group": "C2/m", "property": "optical response and colour of a metal", "method": {"name": "r²SCAN", "program": "dft", "known_error": "In our tests on 21 metals, its reflectance near 633 nm missed the measured one by 4 percentage points in the median, but by 19 to 28 in copper, TiN and AuAl₂, and in an earlier test by 38 in VN."}, "notes": ["The spectrum is that of independent particles, without local fields or spin–orbit coupling. The free electrons' damping isn't calculated, but taken as 0.1 eV. The transitions between bands are smeared by 0.1 eV, and their lifetimes, which would smooth peaks and dips, are left out.", "A reflectance is a flat surface's at normal incidence, and the colour is that of its mirror reflection in daylight. They and ε are means over polarisations. The film is free-standing and has that mean ε, and the sunlight is AM1.5G. The sphere is far smaller than the wavelength, and a value for a range is a mean over photon energy.", "r²SCAN puts the filled d bands of Au too high, so any transitions from them begin too low, in a true metal by some tenths of an eV.", "The lowest plasmon is taken as the first energy at which ε₁ rises through zero with an ε₂ under 2, or under 5 if that zero is sharp. The strongest peak of energy loss can lie far higher."], "structure": {"cell": {"a": 11.382, "b": 4.424, "c": 11.99, "beta": 118}, "sites": [["Sr", "4i", 0.053, 0, 0.3615], ["Sr", "4i", 0.1977, 0, 0.1133], ["Pt", "4i", 0.2738, 0, 0.6894], ["Au", "4i", 0.3695, 0, 0.4161], ["Au", "4i", 0.4785, 0, 0.112]], "relaxed_in": "r²SCAN", "starting_structure": "a calculated one from the Alexandria database"}, "values": {"unscreened_plasma_energy_of_free_electrons_eV": 3.34, "least_unscreened_plasma_energy_over_polarisations_eV": 2.89, "polarisation_of_plasmon_and_onset": "in the direction in which the crystal conducts best", "lowest_plasmon_eV": 7.46, "interband_onset_eV": null, "reflectance_percent": {"450 nm": 42, "550 nm": 41, "633 nm": 39, "650 nm": 39}, "permittivity_at_633_nm": {"ε1": 3.6, "ε2": 11}, "interband_ε2": {"0.5 eV": 25, "0.75 eV": 30, "1 eV": 20, "1.25 eV": 12, "1.5 eV": 9.0, "2 eV": 11, "3 eV": 9.0, "5 eV": 4.6}, "colour_CIELAB": {"L*": 70, "a*": 0, "b*": -1, "C*": 1}, "sunlight_absorbed_by_an_opaque_piece_percent": 53, "daylight_through_a_10_nm_film_percent": 38, "width_of_hyperbolic_range_eV": 0.0, "absorption_of_a_small_sphere_in_water_um2_per_um3": {"400 to 700 nm": 19, "700 to 1350 nm": 10}, "mean_interband_ε2_from_800_to_2500_nm": 19}, "ground_state": {"method": "r²SCAN", "program": "dft", "energy_above_hull_meV_per_atom": 44, "magnetic_order": "none"}, "notes_on_the_results": {"notes": ["The free electrons' plasma energy is 3.34 eV (3.8 at 47° from c, 3.3 along b and 2.9 at 19° from a). The plasmon is given for light polarised in the direction in which the crystal conducts best. That polarisation's ε₁ first rises through zero at 1.64 eV, but with an ε₂ of 10 that is too damped to count as a plasmon. The lowest zero that is sharp, or has little loss, is the plasmon at 7.46 eV.", "Up to 8 eV, the mean ε₂ of the transitions between bands has a local peak of 11 at 2.1 eV. For light polarised in the direction in which the crystal conducts best, the ε₂ of the transitions between bands is already over 1 at 0.3 eV, the lowest energy that is looked at, so no onset is given. A clear window, in which it stays under 1 just above the plasmon, is looked for only where the plasmon lies under 5 eV.", "At 633 nm, by axis, ε is −0.02 + 14i at 42° from a, 4.2 + 12i along b and 6.6 + 6.8i at 14° from c. Depending on the polarisation, the reflectance runs from 30 to 48%, a contrast of 18 points.", "The absorption of a small sphere of it in water has no strong, clear peak between 0.5 and 5 eV, but rises to 93 μm² per μm³ by 5 eV. The sphere's plasmon needs ε₁ near −3.5 and a small ε₂.", "From 2.70 eV to 4.70 eV, ε₁ is negative for one polarisation and positive for another, and that is the widest of several such stretches. But to count as hyperbolic it has to be larger in size than ε₂ in both, and no such range is 0.05 eV wide. Within that stretch it comes nearest at 3.52 eV, where ε is −3.4 + 9.4i at 56° from a and 3.0 + 8.2i at 28° from c."]}, "run_times": {"this_property": ["r²SCAN single point with independent-particle optics (10 atoms, 240 k-points, 120-point k-mesh for the optics, 181 bands, k·p interpolation between the k-points): 57 s on 16 vCPUs (AMD EPYC)."]}}